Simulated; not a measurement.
{"material": "amorphous Hf₅₃Al₂₅Zr₂₂ oxide", "nominal_atomic_percent": {"Al": 8.7, "Hf": 18.43, "O": 65.22, "Zr": 7.65}, "how_its_cells_were_made": "The learned potential PET-MAD-S 1.6 cooled 6 melts of about 100 atoms (starting temperature 4200 to 4500 K) at 93 to 99 K/ps, with its pressure corrected to DFT's, to 45% of their starting temperature, and then to 300 K in a few ps. VASP, in r²SCAN+rVV10 without spin, then relaxed each glass's atoms and volume at 0 K. Springs kept the hot anions from pairing. So fast a quench leaves more disorder than a real glass has, and the composition may really crystallise or unmix.", "cell": "Number 6 of 6. One cell's values scatter about the glass's.", "atoms_in_the_cell": {"Al": 8, "Hf": 18, "O": 64, "Zr": 8}, "structure": {"method": "A learned potential's quench, last relaxed in r²SCAN+rVV10 by our DFT code.", "cubic_cell_side_angstrom": 10.637, "positions_angstrom": {"Al": [[3.13, 7.32, 8.48], [3.64, 4.35, 8.59], [3.5, 10.58, 2.14], [8.86, 5.96, 6.65], [8.69, 4.78, 2.19], [9.59, 2.76, 6.82], [10.2, 4.12, 4.29], [1.97, 10.09, 9.95]], "Hf": [[1.03, 2.0, 8.77], [3.51, 5.98, 2.54], [7.56, 1.74, 9.17], [9.03, 7.43, 4.03], [9.34, 4.45, 9.35], [5.45, 10.55, 7.58], [6.26, 3.85, 7.15], [3.08, 10.13, 5.03], [2.49, 3.04, 5.97], [2.14, 2.86, 2.92], [5.68, 3.82, 3.53], [6.17, 6.94, 8.51], [5.56, 8.33, 3.7], [8.15, 9.33, 6.66], [9.47, 9.9, 9.9], [6.02, 4.38, 10.63], [5.41, 8.81, 0.39], [4.42, 1.51, 10.45]], "O": [[5.61, 1.9, 8.28], [9.52, 8.73, 8.25], [7.4, 3.78, 9.0], [2.38, 6.6, 4.0], [3.23, 1.67, 1.7], [7.08, 5.61, 6.67], [7.57, 4.2, 3.34], [6.38, 6.4, 10.62], [2.65, 5.71, 9.2], [2.36, 4.44, 1.66], [9.41, 5.62, 4.89], [2.95, 9.53, 0.75], [0.67, 2.18, 6.79], [7.82, 2.43, 6.94], [5.14, 4.69, 1.77], [4.47, 6.93, 7.35], [6.6, 0.1, 5.86], [4.61, 7.69, 2.01], [8.31, 6.3, 8.75], [9.54, 2.33, 8.75], [0.51, 10.6, 8.64], [1.24, 3.94, 4.79], [2.84, 1.56, 4.7], [9.77, 8.43, 0.61], [1.92, 6.99, 1.29], [1.13, 9.83, 5.64], [10.29, 8.83, 3.33], [8.38, 0.69, 0.2], [3.96, 4.45, 6.65], [9.23, 0.14, 5.76], [9.73, 4.54, 7.33], [0.58, 10.32, 0.44], [8.55, 0.59, 3.31], [2.63, 1.04, 9.63], [10.25, 6.01, 10.35], [6.77, 9.19, 2.15], [6.27, 1.87, 3.17], [0.55, 1.7, 3.16], [8.55, 6.57, 2.27], [5.08, 6.19, 4.1], [5.13, 0.13, 1.23], [10.31, 4.32, 2.56], [4.51, 10.14, 3.55], [5.34, 4.99, 8.71], [1.97, 7.22, 6.92], [6.37, 2.25, 0.29], [9.35, 2.77, 5.04], [2.56, 3.07, 8.04], [3.66, 10.62, 6.87], [1.97, 10.01, 3.11], [0.61, 3.64, 9.97], [4.13, 3.5, 10.14], [5.11, 10.35, 9.54], [7.87, 0.01, 8.29], [7.4, 8.28, 4.71], [6.41, 8.66, 7.45], [7.32, 8.63, 10.14], [5.95, 3.02, 5.38], [8.19, 4.59, 0.52], [1.99, 8.61, 8.98], [4.14, 8.38, 5.2], [3.62, 3.98, 3.9], [4.52, 7.74, 9.59], [9.46, 7.68, 6.15]], "Zr": [[0.7, 8.76, 7.3], [7.55, 1.61, 4.93], [1.43, 5.34, 0.14], [3.57, 6.41, 5.61], [8.39, 6.99, 0.18], [7.11, 0.58, 1.85], [1.03, 8.77, 1.7], [10.48, 0.18, 4.11]]}}, "density": {"method": "The volume that VASP's r²SCAN+rVV10 gave after the learned potential's quench.", "known_error": "It was 4% from the measured density (root mean square) in 45 oxide glasses and dense films.", "g_per_cm3": 7.15}, "thermal_conductivity": {"method": "Calculated by the harmonic theory of Allen and Feldman, in r²SCAN+rVV10 without spin, by our plane-wave PAW DFT code. That relaxed the cell's atoms again at its volume, to 0.003 eV/Å, and found its force constants by perturbation theory, at 500 eV and Γ. They were interpolated to 4×4×4 wavevectors, with the long-ranged forces of the Born charges. A mode's diffusivity sums its couplings to the others by the heat flux, and we gave that sum's delta function a Gaussian's standard deviation of 1.3 meV, which is four spacings of the lower half of the modes. The modes have Bose–Einstein statistics, and the structure is frozen at every temperature. Anharmonicity, the long free paths of sound waves, any electrons' heat and a film's interfaces are left out.", "known_error": "It usually reads low, and it failed its check on films. For about 55 bulk oxide glasses at room temperature, it gave a median 0.8 of the measured value, and 0.65 to 1.1 for eight in ten. About a quarter of those were measured as diffusivities, which we multiplied by our own heat capacities. For 19 oxide and nitride films the median was 0.8 too, but that range was 0.5 to 1.6, and it predicted the changes between one laboratory's films no better than assuming none. In–Zn and In–Ga–Zn oxides read 0.45 to 0.75, and no oxide of Hf or Zr could be checked. Other temperatures are nearly unchecked, and the cold values can be much lower still, as Si₃N₄'s was at 100 K.", "at_300_k_w_per_m_k": 0.869, "along_x_y_and_z_at_300_k_w_per_m_k": [0.817, 0.874, 0.915], "by_temperature_w_per_m_k": {"100 K": 0.411, "150 K": 0.577, "200 K": 0.704, "250 K": 0.799, "300 K": 0.869, "400 K": 0.957, "500 K": 1.01, "600 K": 1.04}}, "dielectric_response": {"method": "Perturbation theory in r²SCAN+rVV10 by our DFT code, on a shifted 2×2×2 mesh, with the ions' part from the harmonic modes at Γ. One soft mode can dominate that part in a cell.", "known_error": "These weren't themselves checked against measurements. In 356 oxide cells both constants were a median 2% above those of a method in VASP, whose static constant erred by about 25% against measured oxides. That one was 1.6 to 1.8 times too high for five of nine films with much La or Zr, and only 0.4 to 0.6 of the four highest measured constants, those of Nb₂O₅, SrTa₂O₆, LaLuO₃ and a bismuth borate.", "electronic_dielectric_constant": 4.07, "static_dielectric_constant": 23.9, "mean_born_charges_e": {"Al": 2.94, "Hf": 4.84, "O": -2.36, "Zr": 5.04}}, "run_times": ["r²SCAN+rVV10 relaxation, perturbation theory with a field and Allen–Feldman sums in our DFT code (98 atoms): 675 s on 16 vCPUs (AMD EPYC)."]}